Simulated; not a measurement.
{"property": "capture of carriers at a defect's level", "host": "α-Al₂O₃", "formula": "Al2O3", "space_group": "R-3c", "defect": "C on a site of Al next to C on a site of O", "symbol": "C_Al–C_O", "level": "(+1/0)", "series": ["Capture at the levels of C_Al–C_O in α-Al₂O₃", "Capture at the (+1/0) level of C_Al in α-Al₂O₃, alone and with a neighbouring defect", "Capture at the (+1/0) level of C_O in α-Al₂O₃, alone and with a neighbouring defect"], "method": "Every value is calculated by DFT, and not measured, in our plane-wave PAW DFT code. Each is under its method's name: the screened hybrid HSE06; DD-r²SCAN, which is r²SCAN with a share of 1/ε∞ = 0.322 of unscreened exact exchange; the middle-range hybrid HISS; or plain r²SCAN, whose gap is too narrow. The cell has 190 sites, on r²SCAN's lattice, with one mean-value k-point and smooth cutoffs centred on 510 eV (HSE06 and HISS) and 540 eV (DD-r²SCAN and r²SCAN). Each charge's start came from a search of many sites, shapes and spins in r²SCAN and HSE06, on an earlier build. HSE06 relaxed those starts. To find two states that a downhill path joins, one charge's structure is then given the other charge and relaxed. Each method relaxed both states at those spins, and followed each along the line through the minima, with closed shells kept unpolarised. Lower electronic states were searched for at both minima's structures, and not at the other points. The points take a looser SCF tolerance than the default, which moved a test's energy by under 0.2 meV. Where the carrier leaves its orbital on the defect, the difference of the two curves is extended as a straight line. Levels have Kumagai and Oba's correction (Phys. Rev. B 89, 195205), and count from that method's own band edges. The ions beyond the cell are added, as a second vibration that a point charge displaces, to the relaxation energies, Huang–Rhys factors, light, barriers and cross-sections. Cross-sections follow Alkauskas, Yan and Van de Walle (Phys. Rev. B 90, 075202), on each method's anharmonic curves. All take HSE06's electron–phonon coupling with the bands within 26 meV of the edge, uncorrected for the cell's charge, and a point charge's Sommerfeld factor at HSE06's harmonic mean mass. That analysis is by our own code. There is no spin–orbit coupling, dispersion term, vibrational entropy or narrowing of the gap by vibrations.", "lab_check": {"result": "This kind missed most of the marks that were set before it was compared with measurements. Only its levels passed. The figures are HSE06's, mostly for Si, Ge and GaN, and no gate oxide or silicon nitride was checked.", "levels": "Passed in HSE06 and DD-r²SCAN, and missed in the other two. 55 of 57 were found, and missed by 0.13 eV on average (10% of the gap), and by up to 0.67. DD-r²SCAN's missed by 0.13, HISS's by 0.18 and r²SCAN's by 0.28. Differences within a host missed by 0.14 eV, which is 90% of their mean size, though those over 0.2 eV had the right sign in 93% of pairs. The only three in oxides (Ga₂O₃ and ZnO) were all about 0.4 eV too shallow (34 to 71% of their depth). HSE06's gaps of GaN and AlN are 8% too narrow, and the other hybrids' 5 to 16% too wide. Oxides' gaps may be further off.", "relaxation_energies": "Missed. 20 were too large by 0.17 eV on average (53% of the measured mean), as an offset and not a factor, and the other hybrids' were larger still. In GaN about 0.07 eV of that comes from how the measured ones are defined. Changes within a host were good to 28%, and those over 0.1 eV had the right sign in 96% of pairs. Ten phonon energies were 37% too low, largely as they leave out the ions beyond the cell.", "light": "Missed. All 16 energies were too low, by 0.45 eV on average (17%; DD-r²SCAN's missed by 12% and HISS's by 11%) and by up to 1.3 in ZnO, though changes over 0.2 eV within a host all had the right sign. Ten widths in GaN were within 11% on average, but their order was unreliable.", "cross_sections": "Missed badly. 30 of 44 got a value. The 16 that release under three times their relaxation energy were off by a median factor of 10, and by up to 10⁵. The other 14 were off by a median factor of about 6,000, and by up to 10¹⁰ or more, nearly all too low, as were all 7 at attractive centres.", "barriers": "Missed. The cross-sections' own had a value for only 11, which missed by 0.02 eV on average, or as much as their size. Of the 16 classical barriers on the curves, 8 were under 0.1 eV, and the rest were 0.12 to 2.3 eV. So a high barrier or a small cross-section here doesn't show that the real capture is slow."}, "known_error": "A random sample, of 69 levels of 25 defects, was repeated in HSE06 in a cell about twice as large, at one k-point. In gaps over 2 eV the levels moved by 0.3% of the gap on average, the relaxation energies by 1.5% of their mean and the barriers by 5% of theirs. In narrower gaps those were 1.3%, 7% and 27%, the last mostly in a few cases. Cross-sections typically moved under twofold, but at worst by over 10⁵ (in Ge). By the later, fuller set of those repeats, about one in nine distances between the minima, and one in seven Huang–Rhys factors, moved by 10% or more. Searching 26 crossings in all coordinates changed their barriers by about 20% of their mean, and lowered 5 by over 0.1 eV. In a small cell, VASP's HSE06 repeated 172 sums of the two relaxation energies to 0.3% of their mean in the wider gaps, and to 0.5% in the narrower. In one more it ended in another electronic state, and was 55% higher. A barrier that rests on an extended curve is rough. Searching 61 defects again, with three times the random moves, found a lower state at 7 of their 183 stable charges (4%).", "definitions": "Q is the mass-weighted distance along the straight line from the higher charge's minimum (x = 0) to the lower's (x = 1). A charge's relaxation energy is its energy at the other's structure above its own minimum. Its phonon energy is from the cell's curvature along Q about that minimum, and its Huang–Rhys factor counts the phonons in its relaxation. A barrier on the curves is the least classical energy at which the two states meet, with the carrier at its band's edge. Tunnelling or a crossing off the line can make a real activation energy far lower, and a repulsive centre's field adds to it. Marcus's is (released − λ)²/4λ, for the mean relaxation energy λ, where the two are within twofold. A capture is inverted if it releases more than the final charge's relaxation energy. Light's energies are vertical ones, between the level and that band's edge. They're given where they lie in the gap and both charges keep the carrier on the defect, and don't show that it glows. A width is at half height, for a Gaussian. It takes one vibration along the line for all those in the cell, and so is narrower than they would give wherever soft and stiff ones both take part. A cross-section is for direct capture by many phonons alone, into one final structure, and is the coefficient over √(3kT/m), with the density-of-states mass. It leaves out capture through excited or hydrogen-like states, other vibrations, Auger capture and light, so a real one can be far larger. The carrier is taken to be in its band, though many oxides trap holes by themselves. A host's atom between the sites, with an empty site beside it, has sometimes just swung aside by about 1 Å, with its bonds whole. A small v is a vacancy.", "notes_with_values_in_HSE06_unless_they_name_another_method": ["Some of these results are doubtful; see the notes after them."], "band_gap_eV": {"HSE06": 8.11, "DD-r²SCAN": 10.15, "HISS": 9.45, "r²SCAN": 7.15}, "level_above_valence_band_eV": {"HSE06": 2.95, "DD-r²SCAN": 3.75, "HISS": 3.49, "r²SCAN": 1.92}, "distance_between_the_minima_u½Å": {"HSE06": 4.04, "DD-r²SCAN": 4.1, "HISS": 4.11, "r²SCAN": 3.88}, "longest_move_of_an_atom_Å": {"HSE06": 0.7, "DD-r²SCAN": 0.7, "HISS": 0.7, "r²SCAN": 0.67}, "part_of_each_relaxation_energy_from_ions_beyond_the_cell_eV": 0.39, "states": [{"charge": 1, "net_spin_μB": 0, "structure_in_HSE06": "One C lies 0.87 Å from a 4-fold site of O, with 1 C at 1.40 Å, 1 O at 1.54 Å and 2 Al at 2.07 to 2.21 Å. One C lies 0.70 Å from a 6-fold site of Al, with 2 O at 1.32 to 1.34 Å and 1 C at 1.40 Å. Those two atoms are 1.40 Å apart.", "relaxation_energy_eV": {"HSE06": 2.25, "DD-r²SCAN": 2.31, "HISS": 2.42, "r²SCAN": 1.8}, "phonon_energy_meV": {"HSE06": 79, "DD-r²SCAN": 78, "HISS": 82, "r²SCAN": 69}, "Huang_Rhys_factor": {"HSE06": 27.0, "DD-r²SCAN": 28.0, "HISS": 28.0, "r²SCAN": 24.0}}, {"charge": 0, "net_spin_μB": 1, "relaxation_energy_eV": {"HSE06": 3.3, "DD-r²SCAN": 3.56, "HISS": 3.46, "r²SCAN": 3.34}, "phonon_energy_meV": {"HSE06": 48, "DD-r²SCAN": 49, "HISS": 49, "r²SCAN": 48}, "Huang_Rhys_factor": {"HSE06": 64.0, "DD-r²SCAN": 68.0, "HISS": 66.0, "r²SCAN": 65.0}}], "electron_capture": {"reaction": "C_Al–C_O(+1) + e⁻ → C_Al–C_O(0)", "centre": "attractive", "energy_released_eV": {"HSE06": 5.16, "DD-r²SCAN": 6.4, "HISS": 5.95, "r²SCAN": 5.23}, "barrier_on_the_curves_eV": {"DD-r²SCAN": "over 2.5", "HISS": "over 2.5"}, "Marcus's_barrier_eV": {"HSE06": 0.52, "DD-r²SCAN": 1.02, "HISS": 0.77, "r²SCAN": 0.69}, "emitted_light_eV": {"HSE06": 1.87, "DD-r²SCAN": 2.84, "HISS": 2.49, "r²SCAN": 1.9}, "its_width_at_0_K_eV": {"HSE06": 0.62, "DD-r²SCAN": 0.62, "HISS": 0.61, "r²SCAN": 0.66}, "absorbed_light_that_frees_the_carrier_eV": {"HSE06": 7.41, "DD-r²SCAN": 8.71, "HISS": 8.38, "r²SCAN": 7.03}, "doubts_on_the_cross_section": "With the coupling at C_Al–C_O(+1) instead, HSE06 gives 3e-20 cm². An attractive centre often captures much faster through its hydrogen-like states.", "direct_multiphonon_cross_section_at_300_K_cm²": {"HSE06": 4.3e-22, "DD-r²SCAN": "under 1e-24", "HISS": "under 1e-24", "r²SCAN": 5.5e-22}, "in_HSE06": {"coupling_eV_per_u½Å": 0.0037, "coupling_taken_at": "C_Al–C_O(0)", "Sommerfeld_factor_at_300_K": 10.0, "coefficient_at_300_K_cm³_per_s": 8.1e-15, "cross_section_cm²": {"150 K": 6.2e-22, "450 K": 6e-22}, "its_activation_energy_near_300_K_eV": 0.0}}, "hole_capture": {"reaction": "C_Al–C_O(0) + h⁺ → C_Al–C_O(+1)", "centre": "neutral", "energy_released_eV": {"HSE06": 2.95, "DD-r²SCAN": 3.75, "HISS": 3.49, "r²SCAN": 1.92}, "barrier_on_the_curves_eV": {"DD-r²SCAN": "not found, as the level stops moving", "r²SCAN": 0.01}, "Marcus's_barrier_eV": {"HSE06": 0.0, "DD-r²SCAN": 0.06, "HISS": 0.03, "r²SCAN": 0.04}, "emitted_light_eV": {"HSE06": 0.7, "DD-r²SCAN": 1.44, "HISS": 1.07, "r²SCAN": 0.12}, "its_width_at_0_K_eV": {"DD-r²SCAN": 0.57, "HISS": 0.57}, "absorbed_light_that_frees_the_carrier_eV": {"HSE06": 6.25, "DD-r²SCAN": 7.31, "HISS": 6.95, "r²SCAN": 5.26}, "doubts_on_the_cross_section": "With the coupling at C_Al–C_O(0) instead, HSE06 gives 2.7e-18 cm².", "direct_multiphonon_cross_section_at_300_K_cm²": {"HSE06": 6e-16, "HISS": 2e-17, "r²SCAN": 1.6e-14}, "its_range_among_the_hybrids_in_decades": 1.5, "in_HSE06": {"coupling_eV_per_u½Å": 0.02, "coupling_taken_at": "C_Al–C_O(+1)", "Sommerfeld_factor_at_300_K": 1.0, "coefficient_at_300_K_cm³_per_s": 4.8e-09, "cross_section_cm²": {"150 K": 7.2e-16, "450 K": 6.4e-16}, "its_activation_energy_near_300_K_eV": 0.0}}, "agreement_between_methods": {"the_level_lies": {"in the gap's lower half": "HSE06, DD-r²SCAN, HISS and r²SCAN"}, "the_lower_barrier_on_the_curves_is": {"the hole's": "HSE06, HISS and r²SCAN"}, "the_electron's_capture_is": {"inverted": "HSE06, DD-r²SCAN, HISS and r²SCAN"}, "the_hole's_capture_is": {"inverted": "HSE06, DD-r²SCAN, HISS and r²SCAN"}, "range_of_λ_among_the_hybrids_as_percent_of_its_mean": 6}, "atoms_in_HSE06": {"orbital_that_takes_the_carrier": "By Löwdin's projections at x = 0.5 and one k-point, which can make like atoms differ, it has 47% on C1 (mostly p), 17% on O3 (mostly p) and 12% on C2 (mostly p), and 0% on the half of the atoms that is furthest from the defect.", "bonds_and_near_distances_that_change_most_Å_from_+1_to_0": ["O3–C1 1.542 → 2.736", "Al4–C1 2.945 → 2.231", "Al6–O3 2.328 → 1.868", "O1–Al5 2.323 → 2.161", "Al2–C1 2.211 → 2.063", "Al3–O3 1.894 → 1.757"], "columns": "atom | place at x = 0, in Å from the defect's middle | move to x = 1, in Å | moments at x = 0 and 1, in μB | Bader charges likewise", "nearest_atoms": ["C1 | -0.66 0.07 -0.24 | -0.10 -0.31 0.62 | 0.00 0.56 | -0.48 -0.89", "C2 | 0.66 -0.07 0.24 | -0.07 -0.11 0.17 | 0.00 0.05 | 1.31 1.13", "O1 | 1.24 -1.22 0.54 | 0.09 -0.11 -0.07 | 0.00 0.03 | -1.43 -1.44", "O3 | -0.45 1.02 -1.43 | 0.22 0.14 -0.47 | 0.00 0.02 | -1.41 -1.70", "Al1 | -1.70 -1.53 -1.03 | -0.04 -0.01 0.03 | 0.00 0.03 | 2.56 2.57", "Al2 | -1.82 1.24 1.24 | -0.05 -0.01 0.07 | 0.00 0.07 | 2.55 2.56", "Al3 | 0.49 2.58 -0.89 | -0.02 -0.07 -0.12 | 0.00 0.01 | 2.58 2.59", "O4 | -1.11 -2.75 0.40 | 0.00 -0.06 0.01 | 0.00 0.05 | -1.73 -1.71", "Al4 | -1.94 -1.65 1.79 | 0.05 0.07 -0.03 | 0.00 0.04 | 2.58 2.57", "Al5 | 2.93 -1.49 -1.03 | -0.03 0.02 0.03 | 0.00 0.00 | 2.58 2.59", "Al6 | 0.58 -0.32 -3.03 | -0.04 0.13 0.10 | 0.00 0.00 | 2.59 2.60"]}, "curves_in_HSE06": {"columns": "x | Q in u½Å | the cell's energy in eV above its own minimum, of C_Al–C_O(+1) | of C_Al–C_O(0). Brackets mark a point that the curve leaves out, as one charge's electrons are changing their state there or before it, and a dash one that wasn't obtained.", "points": ["-0.34 | -1.37 | 2.676 | 6.685", "-0.27 | -1.10 | 1.456 | 5.258", "-0.20 | -0.79 | 0.618 | 4.187", "-0.16 | -0.64 | 0.362 | 3.813", "0.00 | 0.00 | 0.000 | 2.904", "0.17 | 0.67 | 0.190 | 2.270", "0.50 | 2.02 | 0.888 | 0.939", "0.67 | 2.69 | 1.202 | 0.440", "0.83 | 3.36 | 1.507 | 0.116", "1.00 | 4.04 | 1.852 | 0.000", "1.19 | 4.79 | 2.358 | 0.163", "1.51 | 6.11 | (3.905) | 1.432", "1.67 | 6.74 | (5.155) | 2.640"]}, "host_crystal": {"primitive_cell_Å": ["-4.7596 0.0000 0.0000", "2.3798 -4.1219 0.0000", "-2.3798 1.3740 4.3321"], "supercell_matrix": [[-2, -3, -1], [0, 2, -1], [3, 0, -1]], "nearest_image_Å": 12.7, "means_over_directions_in_r²SCAN": {"optical_permittivity": 3.1, "static_permittivity": 10.1, "mean_longitudinal_optical_phonon_meV": 108}, "masses_of_one_band_and_valley_in_HSE06": {"electron": {"density_of_states": 0.38, "harmonic_mean": 0.38}, "hole": {"density_of_states": 2.1, "harmonic_mean": 0.9}}}, "notes_on_the_results": {"notes_with_values_in_HSE06_unless_they_name_another_method": ["C_Al–C_O(+1) is never the lowest charge (a negative U), by at least 0.14 eV: +3 and 0 are equal at 3.09 eV from the valence band's edge.", "At the other charge's structure C_Al–C_O(+1) has a lower electronic state than the one whose values are given: by 0.30 eV in HSE06 (net spin 2 μB), 0.49 eV in DD-r²SCAN (net spin 2 μB), 0.41 eV in HISS (net spin 2 μB) and 0.30 eV in r²SCAN (net spin 2 μB).", "In HSE06, DD-r²SCAN, HISS and r²SCAN the carrier moves to other atoms on the way to the conduction band, and the curves follow it. Its first orbital might give a lower barrier.", "In HSE06, DD-r²SCAN, HISS and r²SCAN an atom moves by over 0.6 Å, so one straight vibration describes the change only roughly.", "In DD-r²SCAN the level stops moving along the line before it reaches the valence band. An excited state, which an extended curve may follow, or other motions could still take it there, so this doesn't show that holes are captured slowly.", "In DD-r²SCAN and HISS the bound on the electron's barrier holds only on this straight line. Two parabolas with the mean relaxation energy would cross at under half that height, so a bent path may be far lower."]}, "run_times": ["HSE06 relaxation and search for lower electronic states in our DFT code, 3 runs (190 atoms): 20 to 29 s each on one H100.", "HSE06 in our DFT code: both charges' relaxations, the points of both curves, and the searches for lower electronic states (190 atoms): 208 s on one H100.", "HSE06 relaxation of the perfect supercell, and band edges in the primitive cell, in our DFT code (190 atoms): 22 s on one H200.", "HSE06 electron–phonon couplings with the band edges in our DFT code (190 atoms): 110 s on one H100.", "DD-r²SCAN in our DFT code: both charges' relaxations, the points of both curves, and the searches for lower electronic states (190 atoms): 305 s on one H100.", "DD-r²SCAN relaxation of the perfect supercell, and band edges in the primitive cell, in our DFT code (190 atoms): 14 s on one H200.", "HISS in our DFT code: both charges' relaxations, the points of both curves, and the searches for lower electronic states (190 atoms): 333 s on one H100.", "HISS relaxation of the perfect supercell, and band edges in the primitive cell, in our DFT code (190 atoms): 28 s on one H200.", "r²SCAN in our DFT code: both charges' relaxations, the points of both curves, and the searches for lower electronic states (190 atoms): 1,009 s on 32 vCPUs (AMD EPYC 9755).", "r²SCAN relaxation of the perfect supercell, and band edges in the primitive cell, in our DFT code (190 atoms): 12 s on 32 vCPUs (AMD EPYC)."]}